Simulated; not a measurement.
{"formula": "RbLiHo2O4", "space_group": "Cmcm", "property": "refractive index and optical absorption", "method": {"name": "r²SCAN by independent particles, moved to HSE06's gap, without excitons, local fields, phonons or spin–orbit coupling", "program": "our DFT code", "known_error": "We have no test with 4f electrons held in the core, and in our tests on 54 other crystals with direct gaps over 1.2 eV, it missed the refractive index measured below the gap by 3% on average."}, "notes": ["The 4f electrons of Ho are held in the core, so every transition from or to them is missing, and the real crystal can absorb light below these onsets.", "Coordinates of k are in the reciprocal axes of the conventional cell.", "The remaining notes are on the crystal's structure and ground state.", "Ho is calculated as trivalent, with its 4f electrons held in the core, so their moment and levels are left out. Its PAW file is pslibrary's, regenerated with an added f projector that was set by agreement with VASP.", "The gap in r²SCAN is usually too narrow, but the 4f levels that are left out, above all Pr's and Tb's, can really lie inside a wide gap, and make the real one narrower still."], "values": {"refractive_index_at_long_wavelengths": 1.84, "electronic_permittivity": 3.39, "refractive_index_at_589_nm": 1.87, "refractive_index_at_589_nm_by_polarisation": {"along a": 1.89, "along b": 1.85, "along c": 1.87}, "birefringence_at_long_wavelengths": 0.032, "birefringence_at_589_nm": 0.035, "abbe_number": 44, "onset_of_direct_absorption_at_1_per_μm_eV": 5.65, "onset_above_band_gap_eV": 0.5, "onset_of_direct_absorption_at_10_per_μm_eV": 6.1, "direct_absorption_at_589_nm_per_μm": 0, "efficiency_of_an_ideal_solar_cell_0.5_μm_thick_by_direct_absorption_percent": 0.0}, "structure": {"cell": {"a": 3.429, "b": 11.554, "c": 11.546}, "sites": [["Rb", "4c", 0, 0.0997, 0.25], ["Li", "4c", 0, 0.8185, 0.25], ["Ho", "8f", 0, 0.3654, 0.0585], ["O", "4a", 0, 0, 0], ["O", "4c", 0, 0.398, 0.25], ["O", "8f", 0, 0.2504, 0.5993]], "relaxed_in": "r²SCAN", "starting_structure": "a calculated one from the Alexandria database"}, "ground_state": {"method": "r²SCAN", "program": "our DFT code", "energy_above_hull_meV_per_atom": 0, "magnetic_order_without_4f_moments": "none"}, "notes_on_the_results": {"notes": ["Every transition is moved up by 1.00 eV, which makes the least direct gap 5.18 eV, as in HSE06. The band gap in HSE06 is 5.15 eV, and without phonons nothing is absorbed between the two.", "The transition across r²SCAN's least direct gap, at the zone-boundary point k = (0, 1, 0), is forbidden or nearly so: its Kane energy 2|p|²/m is under 0.01 eV. The first transition at that point whose mean Kane energy is 1 eV or more lies 0.77 eV higher.", "Direct absorption that is under 1 per μm, but can still matter in a thick piece, begins at the least direct gap of 5.18 eV.", "Some polarisation reaches 1 per μm at 5.59 eV, and at 5.71 eV all of them do, a spread of 0.12 eV. By axis, it is first reached at 5.64 eV along a, 5.59 eV along b and 5.71 eV along c.", "Up to 12 eV, the mean ε₂, smoothed by 0.1 eV, has a peak of 4.0 at 9.7 eV.", "The onsets share the error of HSE06's gap. In our tests on crystals other than halides to which it gave 4 to 6 eV, HSE06 missed 14 measured band gaps by 0.4 eV on average, nearly always too narrow, and 28 edges of absorption by as much, either way."]}, "run_times": {"this_property": ["Our DFT code, HSE06 single point with band energies (16 atoms, 24 k-points, bands at 4 k-points): 90 s on 16 vCPUs (Intel Xeon).", "Our DFT code, r²SCAN single point with independent-particle optics (16 atoms, 80 k-points, 40-point k-mesh for the optics, 127 bands, k·p interpolation between the k-points): 1.7 min on 4 vCPUs (Intel Xeon).", "Our DFT code, r²SCAN single point with independent-particle optics (16 atoms, 80 k-points, 1 k-point for the optics, 49 empty bands): 25 s on 4 vCPUs (Intel Xeon).", "Together these used 32 vCPU-minutes."]}}